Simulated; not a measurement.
{"formula": "Ta3NbPt", "space_group": "P2_1/m", "property": "Bader charges", "method": {"name": "r²SCAN, with Bader's analysis of the density", "program": "our DFT code", "known_error": "In our tests on over 100 crystals, our DFT code's and VASP's mean charges of an element differed by 0.01 e in the median, and by about 0.3 e at most, in perchlorates, where our DFT code's match a calculation with all the electrons."}, "notes": ["Sites are numbered by element in the order of the structure's list, and are given only where an element's atoms differ by 0.05 e or more.", "A Bader charge is not an oxidation state: in a salt it's usually smaller, and in an alloy it also counts how the atoms share the space.", "Our own script averages the atoms' charges, and gives any maximum of the density on a bond between two like atoms of a non-metal or metalloid to those atoms.", "Electrons between the atoms, as in an electride, count as an atom's unless the density has a maximum there.", "The values leave out spin–orbit coupling."], "structure": {"cell": {"a": 7.122, "b": 3.377, "c": 7.215, "beta": 90.51}, "sites": [["Ta", "2e", 0.1488, 0.25, 0.0482], ["Ta", "2e", 0.3464, 0.25, 0.4462], ["Ta", "2e", 0.7522, 0.25, 0.2599], ["Nb", "2e", 0.5497, 0.25, 0.8482], ["Pt", "2e", 0.9484, 0.25, 0.6622]], "relaxed_in": "r²SCAN", "starting_structure": "a calculated one from the Alexandria database"}, "values": {"mean_charges_e": {"Ta": 0.41, "Nb": 0.24, "Pt": -1.48}, "charges_of_unlike_sites_e": {"Ta1": 0.47, "Ta2": 0.38, "Ta3": 0.39}, "mean_basin_volumes_Å3": {"Ta": 16.5, "Nb": 16.3, "Pt": 21.1}}, "ground_state": {"method": "r²SCAN", "program": "our DFT code", "energy_above_hull_meV_per_atom": 76, "magnetic_order": "none"}, "run_times": {"this_property": ["Our DFT code, r²SCAN single point with Bader charges (10 atoms, 500 k-points): 22 s on 16 vCPUs (AMD EPYC)."]}}